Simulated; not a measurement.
{"formula": "Bi2P4O13", "space_group": "C2/c", "property": "point defect", "of": {"defect": "Cl on O's site", "site": ["O", "8f", 0.112, 0.4926, 0.3935]}, "method": {"name": "HSE06 supercell at one k-point, with the atoms held where r²SCAN left them after a search in PBEsol, and corrected for its size", "program": "VASP 6.6.1, with our DFT code for the band gap and the permittivities, and pydefect 0.10.1 for the correction"}, "notes": ["The study in r²SCAN has these doubts. A charge more negative than −1 would be unusual for this defect, and isn't counted. Its last electrons may be trapped on the host's atoms beside it. Whether a charge more negative than −1 is stable isn't known, since that turns on an energy that this method can't give. The hybrid ran only on its structures, so a level beside a charge of −2 isn't settled here either.", "In such a compound of Bi, HSE06's gap may be too wide as well as too narrow, and the levels' depths err with it.", "The remaining notes are on the crystal's structure and ground state.", "With spin–orbit coupling a gap in r²SCAN is usually too narrow, so it needn't be nearer the real one than the gap without."], "caution": "Some of these results are doubtful; see the notes after them.", "structure": {"cell": {"a": 12.035, "b": 6.906, "c": 13.291, "beta": 106.4}, "sites": [["Bi", "8f", 0.1963, -0.0003, 0.0597], ["P", "8f", 0.0105, 0.3569, 0.3632], ["P", "8f", 0.2303, 0.4942, 0.1592], ["O", "4e", 0, 0.267, 0.25], ["O", "8f", 0.0018, 0.1941, 0.4343], ["O", "8f", 0.0966, 0.4994, 0.1569], ["O", "8f", 0.112, 0.4926, 0.3935], ["O", "8f", 0.1999, 0.0061, 0.7272], ["O", "8f", 0.2476, 0.1802, 0.9025], ["O", "8f", 0.249, 0.3276, 0.5988]], "relaxed_in": "r²SCAN", "starting_structure": "a measured one from the Crystallography Open Database"}, "values": {"host_band_gap_eV": 6.33, "stable_charges": [1, -1], "further_charges_may_be_stable": true, "transition_levels": [{"charges": "+1/-1", "above_valence_band_eV": 3.81, "below_conduction_band_eV": 2.53}]}, "ground_state": {"method": "r²SCAN", "program": "our DFT code", "energy_above_hull_meV_per_atom": 0, "magnetic_order": "none"}, "notes_on_the_results": {"notes": ["Charges from +1 to −3 were calculated, in a supercell of 114 atoms whose images lie 12.0 Å apart. There, at one mean-value k-point, away from Γ, VASP relaxed 20 defect structures with PBEsol, and then, with r²SCAN, the best at each charge that the defect held. A relaxation stops, often at its first step in the second functional, once it is predicted to gain under 4 meV more in the first or 8 meV in the second, and that gain is counted. One that runs out of steps may have up to 50 meV left. The size correction (after Kumagai and Oba) uses a static permittivity of 10.0 to 17.5 by axis. Of three sites it is on the one that is lowest at a charge of +1, by 0.11 and 0.94 eV in PBEsol. Its other charges were started only there, and on another site its levels may differ. Of the seven sites that O has, only three were calculated.", "VASP then ran HSE06 on five of the defect's structures and on the perfect cell, with the atoms held. Those are the states that were stable in r²SCAN or might become so, and the hybrid hasn't tested any other charge. The valence-band top is the perfect cell's highest level, moved by r²SCAN's step from its k-point to the true top, and the gap of 6.3 eV is HSE06's by our DFT code. These values leave out spin–orbit coupling, which narrows the ground state's gap by 1.00 eV.", "As the Fermi level rises through the gap, the defect's charge seems to go from +1 to −1, then −2, then −3. (+1/−1) lies 3.81 eV above the valence-band top and 2.53 eV below the conduction-band bottom. It takes more than one electron at once (negative U), and there the charge 0 lies 0.95 eV higher. (−1/−2) isn't settled, and came out 4.96 eV above the valence-band top and 1.37 eV below the conduction-band bottom. (−2/−3) isn't settled, and came out 6.28 eV above the valence-band top and 0.05 eV below the conduction-band bottom.", "Counting from the valence-band top, the study from r²SCAN's energies, in the same gap, has (+1/−1) at 3.74 eV; (−1/−2) at 4.95 eV; (−2/−3) at 6.13 eV. Not all of that study's levels are settled.", "At a charge of +1, it has 1 P at 2.00 Å, where O had 1 P at 1.50 Å and 1 Bi at 2.21 Å (of which 1 Bi is now 2.91 Å away), and lies 0.6 Å off the site. At a charge of −1, it has 2 Bi at 2.72 to 3.04 Å, 6 O at 2.80 to 3.30 Å and 2 P at 3.28 to 3.31 Å, where O had 1 P at 1.50 Å, 1 Bi at 2.21 Å and 2 O at 2.41 to 2.77 Å, and lies 2.2 Å off the site, and one Bi atom has moved 0.9 Å towards the defect's site. At a charge of −2, with one unpaired electron and 82% of the atoms' spin on one Bi, it has 2 Bi at 2.78 to 2.93 Å and 6 O at 2.94 to 3.34 Å, where O had 1 P at 1.50 Å, 1 Bi at 2.21 Å and 2 O at 2.41 to 2.77 Å (of which 1 Bi is now 3.80 Å away and 1 P is now 3.49 Å away), and lies 2.6 Å off the site. At a charge of −3, it has 2 Bi at 2.73 to 3.02 Å, 5 O at 2.95 to 3.26 Å and 1 P at 3.17 Å, where O had 1 P at 1.50 Å, 1 Bi at 2.21 Å and 1 O at 2.77 Å (of which 1 Bi is now 3.77 Å away), and lies 2.6 Å off the site, and one O atom has moved 0.9 Å away from the defect's site.", "That near the conduction-band bottom, and at so high a charge, (−2/−3) may not lie in the gap at all, given the error of the correction for the cell's size.", "At a charge of −1, −2 and −3 it has moved so far that it is really an interstitial beside a vacancy. Only the nearest neighbours are listed, so longer bonds may be left out.", "The remaining notes are on the crystal's structure and ground state.", "Without spin–orbit coupling, a wide gap in r²SCAN of an oxide of Bi is typically within about 10% of the measured edge of absorption."], "on_the_method": {"known_error": "Twenty donors' levels were 0.13 eV from measured ones on average, but the eight deeper than 0.1 eV were 0.3 off and the worst 1.2."}}, "run_times": {"this_property": ["Our DFT code, r²SCAN single point (38 atoms, 24 k-points): 23 s on 4 vCPUs (AMD EPYC).", "Our DFT code, r²SCAN single point (38 atoms, 72 k-points): 15 s on 16 vCPUs (AMD EPYC).", "Our DFT code, HSE06 single point with band energies (38 atoms, 15 k-points, bands at 5 k-points): 4.8 min on 16 vCPUs (AMD EPYC).", "Our DFT code, r²SCAN single point with band energies (38 atoms, 50 k-points, bands at 4 k-points): 34 s on 4 vCPUs (Intel Xeon 6975P-C).", "Our DFT code, r²SCAN DFPT Γ-point phonons, permittivity and Born charges with their ground state (38 atoms, 24 k-points, further k-points of its own for the field's response): 2.4 min on 16 vCPUs (AMD EPYC).", "pydefect, finite-size charge corrections, 26 runs: 2 to 4 s each on 4 vCPUs, summing to 63 s.", "Its runs, timed or not, include those on the perfect crystal, and the semilocal search for the defect's structures."]}}